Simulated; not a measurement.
{"formula": "Cu2AlBS4", "space_group": "I-4", "property": "point defect", "of": {"defect": "Si on B's site"}, "method": {"name": "HSE06 supercell at one k-point, with the atoms held where r²SCAN left them after a search in PBEsol, and corrected for its size", "program": "VASP 6.6.1, with our DFT code for the band gap and the permittivities, and pydefect 0.10.1 for the correction", "known_error": "Twenty donors' levels were 0.13 eV from measured ones on average, but the eight deeper than 0.1 eV were 0.3 off and the worst 1.2."}, "notes": ["Charges from +1 to −1 were calculated, in a supercell of 48 atoms whose images lie 9.5 Å apart. There, at one mean-value k-point, away from Γ, VASP relaxed twelve defect structures with PBEsol, and then, with r²SCAN, the best at each charge that the defect held. A relaxation stops, often at its first step in the second functional, once it is predicted to gain under 4 meV more in the first or 8 meV in the second, and that gain is counted. One that runs out of steps may have up to 50 meV left. The size correction (after Kumagai and Oba) uses a static permittivity of 8.5.", "Only the nearest neighbours are listed, so longer bonds may be left out.", "The remaining notes are on the crystal's structure and ground state.", "r²SCAN puts Cu's and Ag's filled d levels too high, so such a compound's gap is typically 0.6 to 1.1 eV too narrow, and can close."], "caution": "Some of these results are doubtful; see the notes after them.", "values": {"host_band_gap_eV": 3.0, "stable_charges": [1, -1], "transition_levels": [{"charges": "+1/-1", "above_valence_band_eV": 2.39, "below_conduction_band_eV": 0.61}]}, "structure": {"cell": {"a": 5.122, "c": 9.85}, "sites": [["Cu", "2a", 0, 0, 0], ["Cu", "2c", 0, 0.5, 0.25], ["Al", "2b", 0, 0, 0.5], ["B", "2d", 0, 0.5, 0.75], ["S", "8g", 0.2192, 0.2794, 0.6362]], "relaxed_in": "r²SCAN", "starting_structure": "a calculated one, made by putting other elements into a structure from the Materials Project or the Crystallography Open Database and relaxing it with the learned potential PET-OMat"}, "ground_state": {"method": "r²SCAN", "program": "our DFT code", "energy_above_hull_meV_per_atom": 12, "magnetic_order": "none"}, "notes_on_the_results": {"notes": ["VASP then ran HSE06 on three of the defect's structures and on the perfect cell, with the atoms held. Those are the states that were stable in r²SCAN or might become so, and the hybrid hasn't tested any other charge. The valence-band top is the perfect cell's highest level, moved by r²SCAN's step from its k-point to the true top, and the gap of 3.0 eV is HSE06's by our DFT code.", "As the Fermi level rises through the gap, the defect's charge goes from +1 to −1. (+1/−1) lies 2.39 eV above the valence-band top and 0.61 eV below the conduction-band bottom. It takes more than one electron at once (negative U), and there the charge 0 lies 0.31 eV higher.", "Counting from the valence-band top, the study from r²SCAN's energies, in the same gap, has (+1/−1) at 2.39 eV.", "At a charge of +1, it has 4 S at 2.12 Å, where B had 4 S at 1.95 Å. At a charge of −1, it has 3 S at 2.18 to 2.21 Å and 1 Al at 2.54 Å, where B had 4 S at 1.95 Å (of which 1 S is now 3.39 Å away), and lies 1.3 Å off the site.", "HSE06 often makes so wide a gap too narrow, by a few tenths of an eV or, in the widest, by over 2 eV, so levels may lie further from one edge or both than is given, and one just inside the true gap may be missed."]}, "run_times": {"this_property": ["Our DFT code, r²SCAN single point (8 atoms, 75 k-points): 6 s on 4 vCPUs (AMD EPYC).", "Our DFT code, HSE06 single point with band energies (8 atoms, 75 k-points, bands at 4 k-points): 32 s on 16 vCPUs (AMD EPYC).", "Our DFT code, r²SCAN single point with band energies (8 atoms, 128 k-points, bands at 4 k-points): 6 s on 4 vCPUs (AMD EPYC).", "Our DFT code, r²SCAN DFPT Γ-point phonons, permittivity and Born charges with their ground state (8 atoms, 128 k-points, further k-points of its own for the field's response): 17 s on 16 vCPUs (AMD EPYC).", "pydefect, finite-size charge corrections, 18 runs: 2 to 4 s each on 4 vCPUs (AMD EPYC), summing to 45 s.", "Its runs, timed or not, include those on the perfect crystal, and the semilocal search for the defect's structures."]}}